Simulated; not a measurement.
{"formula": "In4Se3S2", "space_group": "C2/m", "property": "Seebeck coefficient against doping and temperature", "of": {"carriers": "electrons"}, "method": {"name": "Boltzmann equation at a constant relaxation time, on r²SCAN's bands with spin–orbit coupling and without rVV10", "program": "The DFT code and BoltzTraP2 26.3.1", "known_error": "In our tests on six undoped semimetals at 300 K, it had the wrong sign in four, and missed the measured coefficients by 9 to 177 μV/K. In later tests with the DFT code on ScAs and WSi₂, whose bands overlap by over 1 eV, it had the right signs, and missed their small coefficients by up to 7 μV/K. Our only test on a doped crystal whose bands overlap by over 0.1 eV in r²SCAN was Cu₃SbSe₄, which is really a semiconductor, and there it missed measured coefficients by up to 340 μV/K."}, "notes": ["Each mass is that of one parabolic band with as many electrons and the same conductivity or Seebeck coefficient. Those are of the electrons alone, and count the undoped crystal's own among them.", "The values without an axis are for grains of all orientations side by side. In so low a symmetry the axes are the conductivity's principal ones, which are found anew at each doping and temperature.", "While one sign of carrier conducts, the coefficient depends on how the relaxation time changes with energy, and not on its length. The second set of values has scattering in proportion to the density of states, which in doped crystals missed measurements by more, nearly always falling short, and sometimes had the wrong sign. Among undoped semimetals it had the measured sign in CoSi, NbP, NbAs, TaAs and ScAs, but on r²SCAN's bands not in Fe₂VAl.", "Doping only moves the Fermi level in the static crystal's bands, which is crude at 10²¹ per cm³. Phonon drag and polarons are left out, and whether the crystal can be so doped or so heated isn't calculated."], "caution": "Some of these results are doubtful; see the notes after them.", "values": {"seebeck_coefficient_microvolt_per_K": null}, "structure": {"cell": {"a": 13.276, "b": 3.928, "c": 9.777, "beta": 120.74}, "sites": [["In", "4i", 0.2048, 0, 0.3176], ["In", "4i", 0.3993, 0, 0.1067], ["Se", "2a", 0, 0, 0], ["Se", "4i", 0.1943, 0, 0.7908], ["S", "4i", 0.3886, 0, 0.6094]], "relaxed_in": "r²SCAN+rVV10", "starting_structure": "a calculated one from the Alexandria database"}, "ground_state": {"method": "r²SCAN+rVV10", "program": "dft", "energy_above_hull_meV_per_atom": 57, "magnetic_order": "none"}, "notes_on_the_results": {"notes": ["The interpolation misses further points by about 16 meV, which is more than our check allows. So the figures are only a guide, and aren't counted as this crystal's values.", "The undoped crystal's own electrons and holes change the coefficient by 10 μV/K or more up to 10²¹ per cm³ at 300 K, up to 10²¹ at 600 K and up to 10²¹ at 900 K, and the second set's often at heavier doping and lower temperature too. Those values hang on the overlap, and on giving electrons and holes the same relaxation time. r²SCAN can close a real gap.", "The bands have an overlap of 1.63 eV, against an overlap of 1.60 eV without spin–orbit coupling. A narrow gap or an overlap can change much with the method, and these results with it.", "Within 0.3 eV of their bottom, the conduction bands have minima at a point near k = (0, 0.48, 0) (2 valleys), at a point near k = (0.26, 0.5, −0.36) (4 valleys, 0.11 eV higher) and at a point near k = (1, 0.48, −0.5) (2 valleys, 0.21 eV higher). Here k is in the reciprocal axes of the conventional cell. Valleys with a barrier of under 15 meV between them count as one.", "BoltzTraP2 interpolated the bands from 635 k-points that symmetry leaves distinct, and misses further points in and around the overlap by about 16 meV.", "If the real crystal has a gap, even HSE06 may leave it too narrow or closed, since the structure was relaxed without one, which can move the bonds that set it.", "The undoped values hang on the overlap, and the coefficient above all on the assumption that electrons and holes have the same relaxation time. At 600 and 900 K the two sets disagree even in its sign, so the bands alone don't settle it.", "The highest power factor is sought among the dopings of 10¹⁷ to 10²¹ per cm³ that give the coefficient the carriers' own sign, and leave the Fermi level within 0.5 eV of the overlap. At 300, 600 and 900 K it is still rising at one of those limits. At 300, 600 and 900 K its coefficient is under 100 μV/K in size, so the carriers' own conduction of heat would leave a poor thermoelectric."]}, "run_times": {"this_property": ["r²SCAN single point (9 atoms, 48 k-points): 9 s on 4 vCPUs (AMD EPYC).", "r²SCAN single point (9 atoms, 432 k-points): 9 s on 16 vCPUs (AMD EPYC).", "r²SCAN single point with band energies (9 atoms, 200 k-points, bands at 283 k-points): 16 s on 16 vCPUs (AMD EPYC).", "r²SCAN+SOC single point with band energies, 4 runs (9 atoms, 240 k-points): from 25 s (bands at 58 k-points) to 63 s (bands at 285 k-points) on 16 vCPUs (AMD EPYC), summing to 2.9 min.", "BoltzTraP2, band interpolation and Boltzmann transport (9 atoms, 5 bands, 635 irreducible k-points): 25 s on 4 vCPUs (AMD EPYC).", "BoltzTraP2, band interpolation and search for valleys (9 atoms, 5 bands, 635 irreducible k-points): 21 s on 4 vCPUs (AMD EPYC).", "Together these used 57 vCPU-minutes."]}}